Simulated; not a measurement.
{"formula": "CdFe2I8", "space_group": "C2/m", "property": "effective masses", "method": {"name": "r²SCAN+U+rVV10 without spin–orbit coupling or phonons, as the bare bands' conductivity masses, averaged over each edge's carriers at 300 K", "program": "The DFT code and BoltzTraP2 26.3.1"}, "notes": ["A carrier's mass is the harmonic mean over directions.", "The distance to the next band is the least at one k-point, among the states within 0.1 eV of the edge.", "Spin–orbit coupling on its heavy atoms can change the masses markedly.", "The moments are held in their order, which a real crystal may have lost at 300 K. Another order, even of nearly the same energy, can halve or double a heavy mass.", "These masses can depend strongly on the U, and with the same U two codes differed by a quarter in one of our tests. Real carriers in such a crystal may hop as small polarons, which are left out.", "The remaining notes are on the crystal's structure and ground state.", "In our tests on five chlorides and bromides, the gap in r²SCAN with a U was up to 1.5 eV too narrow.", "With spin–orbit coupling a gap in r²SCAN+U+rVV10 is usually too narrow, so it needn't be nearer the real one than the gap without.", "r²SCAN+U+rVV10 can choose the wrong magnetic order, or give one to a crystal that really has none."], "caution": "Some of these results are doubtful; see the notes after them.", "structure": {"cell": {"a": 14.621, "b": 8.515, "c": 6.887, "beta": 92.54}, "sites": [["Cd", "2a", 0, 0, 0], ["Fe", "4i", 0.174, 0, 0.6248], ["I", "4i", 0.1751, 0, 0.2517], ["I", "4i", 0.3383, 0, 0.7445], ["I", "8j", 0.0857, 0.2409, 0.7527]], "relaxed_in": "r²SCAN+U+rVV10 (U = 2.5 eV on Fe)", "starting_structure": "a guess, made by putting other elements into another crystal's structure, and relaxing or resizing it with learned potentials"}, "values": {"electron_mass_mₑ": 4.4, "electron_masses_by_direction_mₑ": {"along b": 2.1, "at 24° from [10−1]": 9.6, "at 16° from [101]": 10}, "electron_density_of_states_mass_mₑ": 3.6, "effective_density_of_conduction_states_at_300_K_per_cm3": 1.7e+20, "distance_to_the_next_conduction_band_of_its_spin_eV": 0.03, "hole_mass_mₑ": 3.0, "hole_masses_by_direction_mₑ": {"along b": 1.4, "at 12° from the normal to the ab plane": 5.2, "at 12° from a": 9.8}, "hole_density_of_states_mass_mₑ": 3.9, "effective_density_of_valence_states_at_300_K_per_cm3": 2e+20, "distance_to_the_next_valence_band_of_its_spin_eV": 0.0}, "ground_state": {"method": "r²SCAN+U+rVV10", "program": "dft", "energy_above_hull_meV_per_atom": 84, "magnetic_order": "antiferromagnetic"}, "notes_on_the_results": {"notes": ["The magnetic cell is twice as large as the crystal's primitive cell. That folds the bands, so the next band can be the same one, brought from another wavevector.", "The remaining notes are on the crystal's structure and ground state.", "The crystal's relaxation moved far from the starting structure.", "The ground state's band edges weren't searched for again with spin–orbit coupling, so its gap with that may be too wide."], "on_the_method": {"known_error": "We have no test on magnets or on bands as narrow as its electrons', whose masses depend strongly on the functional and the U, and whose real carriers often hop as small polarons."}}, "run_times": {"this_property": ["r²SCAN+U+rVV10 single point with band energies, 5 runs (22 atoms, 48 k-points, spin-polarised): from 62 s (bands at 26 k-points) to 8.2 min (bands at 320 k-points) on 16 vCPUs (Intel Xeon), summing to 26 min.", "BoltzTraP2, band interpolation and Boltzmann transport (22 atoms, 42 bands, 441 irreducible k-points): 6 s on 4 vCPUs (AMD EPYC).", "Together these used 6.8 vCPU-hours."]}}